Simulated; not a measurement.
{"formula": "SrO2", "space_group": "I4/mmm", "property": "dielectric response", "method": {"name": "r²SCAN perturbation theory, at 0 K", "program": "dft", "known_error": "In our tests against measurements, in r²SCAN, electronic permittivities of main-group and closed-shell compounds were typically 4% too high (65 crystals), and static ones under 20 were 4% off (85, mostly measured at room temperature)."}, "notes": ["The indices and the reflectance, at normal incidence, hold well below the gap and above the vibrations, and the polarisability is by Clausius and Mossotti's relation. A single permittivity is a mean over directions, and the single index and the reflectance follow from the mean electronic permittivity. The principal indices are listed lowest first, and the birefringence is their spread.", "Tensors have x along a and y in the plane of a and b, and a Born tensor is that of the atom at its site's listed position, with a row for each direction of the field.", "The listed frequencies are harmonic, at Γ and transverse, with each degenerate set given once. Stability away from Γ wasn't calculated.", "The remaining notes are on the crystal's structure and ground state.", "A real form can lie above another if it is made at high pressure or temperature. DFT can also misrank two forms, as r²SCAN puts rutile above anatase, and hcp Co above bcc.", "The gap in r²SCAN is typically 20 to 30% too narrow, by our tests."], "values": {"static_permittivity": 12.3, "electronic_permittivity": 3.1, "ionic_permittivity": 9.17, "refractive_index": 1.76, "principal_refractive_indices": [1.733, 1.733, 1.815], "birefringence": 0.082, "reflectance_below_the_gap": 0.076, "electronic_polarisability_Å3_per_formula_unit": 4.11, "static_permittivity_tensor": [[11.0, 0, 0], [0, 11.0, 0], [0, 0, 14.9]], "electronic_permittivity_tensor": [[3.0, 0, 0], [0, 3.0, 0], [0, 0, 3.29]], "born_charges_e": [{"site": "Sr", "mean": 2.61, "tensor": [[2.64, 0, 0], [0, 2.64, 0], [0, 0, 2.54]]}, {"site": "O", "mean": -1.3, "tensor": [[-1.32, 0, 0], [0, -1.32, 0], [0, 0, -1.27]]}], "infrared_active_frequencies_cm-1": [167, 210], "permittivity_that_each_adds": [3.86, 5.31], "other_optical_frequencies_cm-1": [114, 928], "highest_polar_longitudinal_frequency_cm-1": 401}, "structure": {"cell": {"a": 3.538, "c": 6.674}, "sites": [["Sr", "2a", 0, 0, 0], ["O", "4e", 0, 0, 0.3885]], "relaxed_in": "r²SCAN", "starting_structure": "a measured one from the Crystallography Open Database"}, "measured": ["The measured highest Raman-active phonon that isn't an LO mode is 865 cm⁻¹, by Raman scattering (de Waal et al., Journal of Raman Spectroscopy, 1998).", "A measured frequency includes anharmonicity, which a harmonic one leaves out, and a mode that the measurement doesn't see can lie higher."], "ground_state": {"method": "r²SCAN", "program": "dft", "energy_above_hull_meV_per_atom": 9, "magnetic_order": "none"}, "notes_on_the_results": {"notes": ["Of the 9.17 that the ions add to the mean permittivity, 5.31 comes from the vibration at 210 cm⁻¹ (kinetic energy 73% O and 27% Sr) and 3.86 from that at 167 cm⁻¹ (73% O and 27% Sr). The polar vibrations' mean frequency, weighted by what each adds and taken over inverse squares, is 188 cm⁻¹.", "The lowest optical vibration's kinetic energy is 100% O, and the highest one's 100% O.", "The structure's symmetry forbids piezoelectricity.", "The remaining notes are on the crystal's structure and ground state.", "The crystal lies 9 meV per atom above another structure of this formula, one from OQMD in space group C2/c."]}, "run_times": {"this_property": ["r²SCAN DFPT Γ-point phonons, permittivity and Born charges with their ground state (3 atoms, 200 k-points): 13 s on 4 vCPUs (AMD EPYC)."]}}